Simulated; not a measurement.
{"formula": "Sr2P2Se6", "space_group": "P2_1/c", "property": "vacancy", "of": {"defect": "Se vacancy", "site": ["Se", "4e", 0.3676, 0.0018, 0.7655], "charge": 0}, "method": {"name": "r²SCAN+rVV10 supercell, relaxed in a fixed cell", "program": "dft", "known_error": "In 25 pure metals the vacancy's energy was 0.3 eV from the measured one on average and up to 1.1 eV off, and five vacancies other than O's in compounds with a gap were 0.2 to 1.1 eV too low; no alloy or metallic compound was checked, and of magnetic compounds only two oxides, whose O vacancies were 0.3 and 0.9 eV too high."}, "notes": ["It is in a supercell of 60 atoms that repeats every 10.5 Å.", "In the compound the chemical potential of Se is at most its element's, and wherever it is lower, the vacancy costs less by as much.", "Only the neutral defect was calculated, though in a crystal with a gap a charged one may cost less.", "An element's sites are numbered in the order in which the structure lists them.", "The remaining notes are on the crystal's structure and ground state.", "The gap in r²SCAN+rVV10 is typically 20 to 30% too narrow, by our tests."], "structure": {"cell": {"a": 6.984, "b": 7.794, "c": 11.883, "beta": 124.42}, "sites": [["Sr", "4e", 0.213, 0.1084, 0.2511], ["P", "4e", 0.1227, 0.6064, 0.0636], ["Se", "4e", 0.109, 0.1965, 0.9461], ["Se", "4e", 0.28, 0.6996, 0.959], ["Se", "4e", 0.3676, 0.0018, 0.7655]], "relaxed_in": "r²SCAN+rVV10", "starting_structure": "a measured one from the Crystallography Open Database"}, "values": {"formation_energy_with_its_atom_put_in_its_element_eV": 1.21, "the_same_with_no_atom_moved_eV": 1.48, "element_as": "trigonal Se (space group P3_121)", "change_of_net_moment_muB": 0.0}, "ground_state": {"method": "r²SCAN+rVV10", "program": "dft", "energy_above_hull_meV_per_atom": 0, "magnetic_order": "none"}, "notes_on_the_results": {"notes": ["Of the sites that DFT relaxed, the cheapest is Se3.", "Relaxing moves the nearest atom, P, by 0.26 Å inwards.", "The crystal's gap in r²SCAN+rVV10 is 2.57 eV, and the vacancy leaves no level deep in it, and no free electrons or holes. Its filled levels lie in the valence band or near it, so any electrons that it frees lie that low, which doesn't rule out a deep donor.", "A learned potential (PET-OMat) gave DFT its first guesses, and found no other low minimum by pushing the atoms around this vacancy. Also relaxed: Se1, 0.10 eV higher (its largest move is P's 0.39 Å); Se2, 0.12 eV higher (its largest move is P's 0.30 Å)."]}, "run_times": {"this_property": ["The learned potential PET-OMat, relaxations of a supercell with a vacancy (59 atoms, 3 defect positions): 31 s on 16 vCPUs (Intel Xeon).", "r²SCAN+rVV10 relaxation in a fixed cell, 6 runs (4 k-points): from 27 s (60 atoms, 5 steps) to 41 s (59 atoms, 8 steps) on 16 vCPUs (AMD EPYC), summing to 3.5 min.", "r²SCAN+rVV10 single point, 17 runs: from 12 s (20 atoms, 36 k-points) to 46 s (59 atoms, 4 k-points, spin-polarised) on 16 vCPUs (AMD EPYC), summing to 8.6 min.", "r²SCAN+rVV10 single point (20 atoms, 12 k-points): 15 s on 4 vCPUs (AMD EPYC).", "Together these used 3.4 vCPU-hours.", "Its runs, timed or not, include those on the perfect crystal, but not any shared ones behind its element's energy."]}}